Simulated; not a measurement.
{"formula": "CuPuZrS4", "space_group": "Imma", "property": "magnetic ground state among collinear orders", "method": {"name": "r²SCAN", "program": "dft", "known_error": "On compounds of Ce, Yb and the actinides in our tests, it told rightly whether a magnet has a net moment or is an antiferromagnet in 29 of 41, and gave moments to 30 of 43 that have no magnetic order."}, "notes": ["The moments are spins alone, and a site's is that within a sphere whose radius is about 0.4 of its atom's shortest bond.", "A label such as S2 counts that element's sites, in the structure's order.", "The values with spin–orbit coupling rest on a further run, with no atom moved and the spins started along c. All the others leave it out. A small change in an actinide's spin doesn't show that the coupling matters little.", "The polarisation is averaged over about 0.1 eV.", "A partly filled 5f shell has several states in r²SCAN, and a calculation can end in one that is up to 0.1 eV per atom above the lowest, with another gap and another ranking of the magnetic orders.", "The moments on plutonium are the spins alone, without the orbital moment, which opposes the spin and is usually as large or larger. The real moments on plutonium, and their order, may be quite different, or they may vanish. With five 5f electrons plutonium's real moment is about 1 μB at most, and with six it is zero, so a larger spin here doesn't mean a larger real moment.", "r²SCAN puts the filled 5f levels of plutonium too high and the empty ones too low, which can close a gap, and then makes its magnetic order and spin polarisation unreliable.", "r²SCAN can give a metal moments that are too large, or that the real one lacks, and can choose the wrong order."], "caution": "Some of these results are doubtful; see the notes after them.", "structure": {"cell": {"a": 7.444, "b": 7.75, "c": 10.793}, "sites": [["Cu", "4e", 0, 0.25, 0.6236], ["Pu", "4a", 0, 0, 0], ["Zr", "4c", 0.25, 0.25, 0.25], ["S", "8h", 0, 0.0143, 0.2562], ["S", "8i", 0.2413, 0.25, 0.4872]], "relaxed_in": "r²SCAN", "starting_structure": "a calculated one from the Alexandria database"}, "values": {"magnetic_order": "ferromagnetic", "kind_of_order_is_decided_in_this_method": false, "net_moment_μB_per_formula_unit": 4.96, "magnetisation_T": 0.37, "site_moments_μB": {"Pu": 4.6, "Zr": 0.07, "S2": -0.05}, "spin_polarisation_at_fermi_level_percent": 82, "with_spin_orbit": {"sizes_of_spin_moments_μB": {"Pu": 4.38}, "net_spin_moment_μB_per_formula_unit": 4.81}, "without_it_on_the_same_k_points": {"sizes_of_spin_moments_μB": {"Pu": 4.61}, "net_spin_moment_μB_per_formula_unit": 4.98}, "list_of_orders": [{"order": "spins opposed in all of the Pu–Pu pairs at 3.87 Å, all at 6.56 Å and none at 7.44 Å", "energy_meV_per_magnetic_atom": -125}, {"order": "parallel spins", "energy_meV_per_magnetic_atom": 0}, {"order": "spins opposed in none of the Pu–Pu pairs at 3.87 Å, half at 6.56 Å and all at 7.44 Å", "energy_meV_per_magnetic_atom": 3.3}, {"order": "spins opposed in none of the Pu–Pu pairs at 3.87 Å, all at 6.56 Å and none at 7.44 Å", "energy_meV_per_magnetic_atom": 3.5}]}, "ground_state": {"method": "r²SCAN", "program": "dft", "energy_above_hull_meV_per_atom": 53}, "notes_on_the_results": {"notes": ["By their coarse meshes of k-points, the list's energies can be several meV off.", "The magnetic order is undecided, since the states that were compared may fill their orbitals differently. The values are for the one that ends lowest.", "This is the lowest state found from eight collinear starts. The list's distances and energies, per Pu, are from rougher runs with fewer k-points, on the structure relaxed from parallel spins. With the two compared states relaxed and with the full k-points, the best other state lies 13.0 meV per Pu higher. The list leaves out further states, from +9.1 up.", "The rougher runs and the final ones disagree by far more than their k-points explain, so they probably reached different fillings of the orbitals. So the differences from parallel spins in the list aren't couplings of the spins, and the order is in doubt.", "Spin–orbit coupling takes the ground state's density of states at the Fermi level from 0.21 to 0.27 per eV per atom."]}}